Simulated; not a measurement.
{"molecule": "CH3I", "what": "The cross section and rate for the ionisation of iodomethane by electrons, with its polarisability, in the gas", "formula": "CH3I", "about": "Each species is calculated as one molecule in vacuum, in its lowest form found. Molecules are chosen to fill series, and some have never been made.", "series": ["The ions of MH3I, in the gas", "The ions of CIX3, in the gas", "The ions of CH3X, in the gas", "The ions of CHₙI, in the gas", "The ions of CH₄₋ₙIₙ, in the gas"], "method": {"structure": "The lowest form found of the neutral, a singlet, from starts that the learned potential OrbMol-v2 proposed. It was relaxed in ωB97X-D3(BJ), in PySCF.", "cross_section": "The binary-encounter-Bethe (BEB) model of Kim and Rudd (Phys. Rev. A 50, 3954), a formula with no fitted constant, on the binding and kinetic energies of Hartree–Fock orbitals from PySCF 2.15.1. Those are in def2-TZVP. The level with the largest share (93%) of the orbital that ωB97X-D3(BJ)'s ion lacks is moved to ωB97M-V's vertical ionisation energy, as is any that lies above that, and the others keep Hartree–Fock's energies, which are often too deep. The rates depend strongly on those levels, so they're rougher than the peak. It's the total over all the ions that a collision gives, but leaves out excitation followed by autoionisation. Orbitals of like energies are listed together. Atoms beyond Ne have that basis uncontracted, and SBKJC core potentials, after Huo and Kim (Chem. Phys. Lett. 319, 576). Ionisation from those cores is left out.", "on_G₀W₀'s_levels": "The same sum, on ωB97X-D3(BJ)'s orbitals in that basis, with their binding energies from PySCF's G₀W₀ (density-fitted, by analytic continuation), and with no level moved. Each estimates a band of the photoelectron spectrum, without spin–orbit coupling, though beyond about 20 eV a real band often breaks up into satellites. Levels that DFT puts deeper than 40 eV only keep DFT's energies, and are marked so. A level's make-up is Löwdin's, in the free atoms' orbitals.", "dipole_and_polarisability": "ωB97M-V without its VV10 term, in PySCF, with all electrons in x2c-TZVPPall and diffuse functions. The polarisability is the electronic part alone, from the dipole in small static fields."}, "checks_against_measurements": ["On 13 measured peak cross sections of main-group molecules (etchants, CO2 and halides of Si, Ga, Ge and Sn), BEB on Hartree–Fock's levels is off by a mean of 1.54 Å² (20.6%), and it misses the limits that were set beforehand (20% in values, 50% in their differences, and 85% of those with the right sign). Its mean signed error is -9.8%, and its largest is 3.71 Å². Its differences between related molecules are 38% off, and 10 of the 11 that are clearly not zero have the right sign. On those 13, BEB on G₀W₀'s levels is off by 22.7%, and misses the limits too. On 7 more (alcohols, oxides of nitrogen and C2H2), which are too few to judge, the two are off by 12.5% and 20.6%, or 16.1% and 19.5% with a rough value for SiMe4.", "The rates, and the cross sections away from the peak, aren't checked.", "On 240 measured photoelectron bands up to 20 eV, of 50 small closed-shell molecules with no metal (matched in order), G₀W₀ is off by a mean of 0.24 eV (1.6%) and at most 1.0 eV, which passes the limit of 3% that was set beforehand. On 58 measured first bands of closed shells, many with heavy atoms, G₀W₀ is off by a mean of 0.15 eV (1.3%) and at most 0.5 eV, which passes the limit of 3% that was set beforehand. Radicals' aren't checked.", "On 16 measured polarisabilities (of hydrides, halides, three metallocenes and OsO4), ωB97M-V is off by a mean of 0.31 Å³ (3.6%), which passes the limit of 6% that was set beforehand, as do its trends. It had no case like this one, so this counts as unchecked."], "vertical_ionisation_energy_eV": {"ωB97M-V": 9.38, "PBE0-D3(BJ)": 9.39, "r²SCAN-D4": 9.38, "B2GP-PLYP-D3(BJ)": 9.38, "CCSD(T)": 9.43}, "Hartree–Fock_orbitals_[binding_eV,kinetic_eV,electrons]": [[9.8, 14.2, 4, "moved to the ionisation energy"], [12.7, 20.6, 2], [16.5, 25.9, 4], [22.8, 17.9, 2], [27.3, 26.9, 2], [306.9, 436.0, 2]], "BEB_cross_section_Å²": {"10 eV": 0.288, "12 eV": 1.24, "15 eV": 2.64, "20 eV": 4.66, "30 eV": 7.1, "50 eV": 8.6, "70 eV": 8.57, "100 eV": 7.92, "200 eV": 5.85, "500 eV": 3.25, "1000 eV": 1.93}, "its_peak": {"eV": 58, "Å²": 8.67}, "BEB_rate_coefficient_for_Maxwellian_electrons_m³_per_s": {"kT = 2 eV": {"value": 5.4e-16, "with_the_methods'_highest_and_lowest_ionisation_energies": [5.2e-16, 5.4e-16]}, "kT = 3 eV": {"value": 3.5e-15, "with_the_methods'_highest_and_lowest_ionisation_energies": [3.4e-15, 3.5e-15]}, "kT = 5 eV": {"value": 1.8e-14, "with_the_methods'_highest_and_lowest_ionisation_energies": [1.8e-14, 1.8e-14]}, "kT = 10 eV": {"value": 7.7e-14, "with_the_methods'_highest_and_lowest_ionisation_energies": [7.6e-14, 7.7e-14]}}, "on_G₀W₀'s_levels": {"G₀W₀_levels_[binding_eV,kinetic_eV,electrons,make-up]": [[9.7, 14.6, 4, "96% I 5p"], [12.5, 21.4, 2, "48% I 5p, 39% C 2p"], [15.4, 26.0, 4, "59% C 2p, 34% H 1s"], [20.4, 21.1, 2, "57% I 5s"], [24.0, 24.8, 2, "39% C 2s, 30% I 5s"], [280.8, 435.6, 2, "99% C 1s", "DFT's"]], "BEB_cross_section_Å²": {"10 eV": 0.122, "12 eV": 0.984, "15 eV": 2.34, "20 eV": 4.48, "30 eV": 7.13, "50 eV": 8.75, "70 eV": 8.75, "100 eV": 8.11, "200 eV": 6.0, "500 eV": 3.34, "1000 eV": 1.98}, "its_peak": {"eV": 59, "Å²": 8.84}, "BEB_rate_coefficient_for_Maxwellian_electrons_m³_per_s": {"kT = 2 eV": 4.4e-16, "kT = 3 eV": 3.1e-15, "kT = 5 eV": 1.7e-14, "kT = 10 eV": 7.5e-14}, "agreement": "Its first level, at 9.71 eV, is within 1% of ωB97M-V's vertical ionisation energy without its spin–orbit shift. Its peak is 2% above that on Hartree–Fock's levels, and its rate at kT = 3 eV is 12% below theirs."}, "in_ωB97M-V": {"dipole_moment_D": 1.68, "mean_polarisability_Å³": 7.34}, "atoms_in_ωB97X-D3(BJ)_Å": "C 0.000 0.000 0.000; H 0.780 -0.602 -0.455; H 0.287 1.047 0.033; H -0.244 -0.367 0.993; I -1.738 -0.163 -1.204", "run_times": ["ωB97X-D3(BJ) relaxations of a neutral species, with its vibrations, and its single points in four functionals and with spin–orbit coupling, and its ions at that structure, its Hartree–Fock orbitals and its dipole in small fields, in PySCF (5 atoms): 72 s on 4 vCPUs (AMD EPYC).", "ωB97X-D3(BJ) single points of a neutral and its cation, with the neutral's Hartree–Fock orbitals and G0W0 levels, in PySCF (5 atoms): 14 s on 4 vCPUs (AMD EPYC)."]}